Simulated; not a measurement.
{"formula": "Y3Fe2CoNi6", "space_group": "R-3m", "property": "Bader charges", "method": {"name": "r²SCAN, with Bader's analysis of the density", "program": "our DFT code", "known_error": "In our tests on over 100 crystals, our DFT code's and VASP's mean charges of an element differed by 0.01 e in the median, and by about 0.3 e at most, in perchlorates, where our DFT code's match a calculation with all the electrons."}, "notes": ["Sites are numbered by element in the order of the structure's list, and are given only where an element's atoms differ by 0.05 e or more.", "A Bader charge is not an oxidation state: in a salt it's usually smaller, and in an alloy it also counts how the atoms share the space.", "Our own script averages the atoms' charges, and gives any maximum of the density on a bond between two like atoms of a non-metal or metalloid to those atoms.", "Electrons between the atoms, as in an electride, count as an atom's unless the density has a maximum there.", "The remaining notes are on the crystal's structure and ground state.", "r²SCAN puts the magnetic metals Cr, Fe and Co too low in energy beside many of their compounds, so one that has been made can seem unstable, most of all where that element is among its competing phases.", "r²SCAN can give a metal moments that are too large, or that the real one lacks, and can choose the wrong order."], "structure": {"cell": {"a": 5.004, "c": 24.177}, "sites": [["Y", "3a", 0, 0, 0], ["Y", "6c", 0, 0, 0.1392], ["Fe", "6c", 0, 0, 0.3325], ["Co", "3b", 0, 0, 0.5], ["Ni", "18h", 0.1653, 0.8347, 0.4137]], "relaxed_in": "r²SCAN", "starting_structure": "a calculated one from the Open Quantum Materials Database"}, "values": {"mean_charges_e": {"Y": 1.56, "Fe": 0.02, "Co": -0.59, "Ni": -0.69}, "charges_of_unlike_sites_e": {"Y1": 1.65, "Y2": 1.52}, "mean_basin_volumes_Å3": {"Y": 14.6, "Fe": 12.8, "Co": 15.5, "Ni": 15.0}}, "ground_state": {"method": "r²SCAN", "program": "our DFT code", "energy_above_hull_meV_per_atom": 72, "magnetic_order": "ferromagnetic"}, "run_times": {"this_property": ["Our DFT code, r²SCAN single point with Bader charges (12 atoms, 512 k-points, spin-polarised): 31 s on 16 vCPUs (AMD EPYC)."]}}